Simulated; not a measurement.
{"formula": "Ti2TaMn2", "space_group": "Cmcm", "property": "plasma frequency and Fermi velocity", "method": {"name": "r²SCAN", "program": "The DFT code and BoltzTraP2 26.3.1", "known_error": "In our tests on 28 metals, its plasma frequencies missed the measured ones by 13% in the median and were mostly too high, most of all in the magnets Fe and FeSn, at 1.7 and 2.6 times the measured."}, "notes": ["BoltzTraP2 interpolated the bands from 654 irreducible k-points. The sums over the Fermi surface are at 300 K, without spin–orbit coupling. The plasma frequency is Drude's, unscreened. All electrons are taken to have one mean free path λ, which isn't calculated. Correlations that make electrons heavier are left out.", "These are the figures of the magnetic order that is given, and can change much with that order.", "The remaining notes are on the crystal's structure and ground state.", "r²SCAN can give a metal moments that are too large, or that the real one lacks, and can choose the wrong order."], "caution": "The crystal's structure or ground state is in some doubt; see the notes after the results.", "structure": {"cell": {"a": 3.029, "b": 21.444, "c": 4.38}, "sites": [["Ti", "4c", 0, 0.0471, 0.25], ["Ti", "4c", 0, 0.2366, 0.25], ["Ta", "4c", 0, 0.8572, 0.25], ["Mn", "4c", 0, 0.4521, 0.25], ["Mn", "4c", 0, 0.6459, 0.25]], "relaxed_in": "r²SCAN", "starting_structure": "a calculated one from the Alexandria database"}, "values": {"plasma_frequency_eV": 3.94, "rms_fermi_velocity_1e5_m_per_s": 4.07, "resistivity_times_mean_free_path_1e-16_ohm_m2": 13.8, "lowest_plasma_frequency_eV": 2.73, "highest_plasma_frequency_eV": 4.63, "resistivity_times_mean_free_path_along_best_axis_1e-16_ohm_m2": 9.32, "resistivity_times_mean_free_path_along_worst_axis_1e-16_ohm_m2": 28.9, "spin_polarisation_of_current_percent": -5}, "ground_state": {"method": "r²SCAN", "program": "dft", "energy_above_hull_meV_per_atom": 22, "magnetic_order": "ferromagnetic", "kind_of_order_is_decided_in_this_method": false}, "notes_on_the_results": {"notes": ["The plasma frequency is 4.63 eV along a, 4.20 along c and 2.73 along b, with a root mean square of 3.94.", "The resistivity times λ is 9.32 × 10⁻¹⁶ Ω m² along a, 13.2 along c and 28.9 along b, with a harmonic mean of 13.8.", "The mean plasma frequency is 2.71 eV for the majority spin and 2.86 eV for the minority spin, which add in squares. In these sums the two spins have 0.21 and 0.30 states per eV and atom, with root-mean-square velocities of 4.34 and 3.86 × 10⁵ m/s. With one relaxation time, the current's spin polarisation is 5%, in favour of the minority spin.", "The remaining notes are on the crystal's structure and ground state.", "The magnetic order is undecided, since the lowest states are too close to rank with confidence."]}, "run_times": {"this_property": ["r²SCAN single point with band energies, 5 runs (10 atoms, 720 k-points, spin-polarised): from 26 s (bands at 112 k-points) to 36 s (bands at 654 k-points) on 16 vCPUs (AMD EPYC), summing to 2.7 min.", "BoltzTraP2, band interpolation and Boltzmann transport, 3 runs (10 atoms, 20 bands): from 6 s (112 irreducible k-points) to 8 s (654 irreducible k-points) on 4 vCPUs (Intel Xeon), summing to 21 s.", "Together these used 44 vCPU-minutes."]}}